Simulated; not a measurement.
{"formula": "C38H28N2O8", "space_group": "P-1", "property": "orbital make-up of the electronic states", "method": {"name": "r²SCAN+rVV10, with Löwdin's projections of the states", "program": "our DFT code", "known_error": "In our tests on 61 crystals, our DFT code and VASP agreed within 0.05 eV on a centre and 1 point on a share nine times in ten, but another choice of orbitals often changes a share by 10 to 60% of itself, and typically moves a centre by 0.1 eV, or by 0.3 for an early metal's d and 0.7 for a metal's p."}, "notes": ["Our DFT code projects the states on free atoms' orbitals, made orthogonal by Löwdin's method, and our own script averages over energy, so counts and shares are approximate.", "A shell's centre is the mean energy of the middle 80% of its filled states, over all its element's atoms, and its marks are the means around their 10% and 90% points. Its count includes its share of the bonds, so a formally empty shell has one too.", "Energies are from the valence-band top, and states are counted down to −12 eV. A shell may have gaps between its marks, so its centre is a mean and needn't be a level. Weight in a distant band can pull a mark far out, and the centre too.", "The shares of the highest filled and the lowest empty state are means over any states that are degenerate with them. Those within 0.3 eV can differ, since a flatter band nearby can outweigh that state.", "The rest of the states lies in shells that aren't named, such as most elements' outer s, or in no orbital, as between the atoms.", "The remaining notes are on the crystal's structure and ground state.", "In a crystal of molecules, the gap in r²SCAN+rVV10 was typically 35 to 45% narrower than by G₀W₀ in our tests."], "caution": "Some of these results are doubtful; see the notes after them.", "values": {"filled_shells": {"C 2p": {"electrons_per_atom": 2.7, "centre_eV": -4.59, "lower_mark_eV": -9.4, "upper_mark_eV": -0.8}, "H 1s": {"electrons_per_atom": 0.7, "centre_eV": -5.73, "lower_mark_eV": -10.0, "upper_mark_eV": -2.7}, "O 2p": {"electrons_per_atom": 4.7, "centre_eV": -3.74, "lower_mark_eV": -8.2, "upper_mark_eV": -0.8}, "N 2p": {"electrons_per_atom": 3.6, "centre_eV": -4.2, "lower_mark_eV": -9.9, "upper_mark_eV": -1.2}}, "shares_within_0.3_eV_of_the_valence_band_top_percent": {"C 2p": 70, "O 2p": 28, "H 1s": 1, "the rest": 2}, "shares_within_0.3_eV_of_the_conduction_band_bottom_percent": {"C 2p": 70, "N 2p": 26, "the rest": 3}, "shares_of_the_highest_filled_state_percent": {"C 2p": 69, "O 2p": 28, "N 2p": 1, "H 1s": 1, "the rest": 2}, "shares_of_the_lowest_empty_state_percent": {"C 2p": 70, "N 2p": 26, "the rest": 4}}, "structure": {"cell": {"a": 6.463, "b": 7.933, "c": 15.281, "alpha": 96.17, "beta": 101.5, "gamma": 102.23}, "sites": [["C", "2i", 0.0211, 0.1303, 0.1961], ["C", "2i", 0.0556, 0.4466, 0.193], ["C", "2i", 0.1008, 0.9892, 0.2206], ["C", "2i", 0.1404, 0.3017, 0.2291], ["C", "2i", 0.2338, 0.5665, 0.4439], ["C", "2i", 0.1897, 0.2735, 0.6512], ["C", "2i", 0.2205, 0.2697, 0.9911], ["C", "2i", 0.2473, 0.162, 0.5887], ["C", "2i", 0.3047, 0.0184, 0.2783], ["C", "2i", 0.2968, 0.1308, 0.0211], ["C", "2i", 0.3406, 0.3316, 0.2923], ["C", "2i", 0.3265, 0.4367, 0.6872], ["C", "2i", 0.4223, 0.1881, 0.3139], ["C", "2i", 0.4247, 0.6163, 0.4043], ["C", "2i", 0.4579, 0.3095, 0.8979], ["C", "2i", 0.476, 0.5071, 0.3369], ["C", "2i", 0.4367, 0.2194, 0.5601], ["C", "2i", 0.4603, 0.0761, 0.9863], ["C", "2i", 0.4571, 0.8285, 0.0762], ["H", "2i", 0.0088, 0.8568, 0.194], ["H", "2i", 0.0018, 0.6187, 0.547], ["H", "2i", 0.1345, 0.8903, 0.8507], ["H", "2i", 0.0382, 0.2344, 0.6719], ["H", "2i", 0.0907, 0.3114, 0.0163], ["H", "2i", 0.1882, 0.5045, 0.8904], ["H", "2i", 0.144, 0.033, 0.5614], ["H", "2i", 0.2262, 0.0669, 0.0709], ["H", "2i", 0.2828, 0.5229, 0.7367], ["H", "2i", 0.3706, 0.9085, 0.2958], ["H", "2i", 0.3296, 0.8595, 0.1067], ["H", "2i", 0.4218, 0.7889, 0.6388], ["H", "2i", 0.4804, 0.1387, 0.5084], ["H", "2i", 0.5198, 0.3826, 0.8488], ["O", "2i", 0.1189, 0.4054, 0.4189], ["O", "2i", 0.1328, 0.6085, 0.8675], ["O", "2i", 0.1507, 0.6008, 0.2139], ["O", "2i", 0.1901, 0.6721, 0.499], ["N", "2i", 0.2978, 0.3576, 0.93]], "relaxed_in": "r²SCAN+rVV10", "starting_structure": "a measured one from the Crystallography Open Database"}, "ground_state": {"method": "r²SCAN+rVV10", "program": "our DFT code", "energy_above_hull_meV_per_atom": 195, "magnetic_order": "none"}, "notes_on_the_results": {"notes": ["What a shell has below the lowest energy that is counted, as in the 2s bands of N, O and F, is left out, so its count can be short. That limit may run through a band here, so the marks and centres of H 1s may depend on it.", "The remaining notes are on the crystal's structure and ground state.", "Its volume ends 8% smaller than in the measured structure from which it began. The calculation leaves out thermal and zero-point expansion."]}, "run_times": {"this_property": ["Our DFT code, r²SCAN+rVV10 single point with density of states (76 atoms, 48 k-points, 288-point k-mesh for the density of states): 6.6 min on 16 vCPUs (Intel Xeon)."]}}